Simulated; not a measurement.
{"material": "amorphous Sr₀.₈Mg₀.₂O₁ on 4H-SiC", "family": "amorphous insulators on GaN and silicon carbide", "design": {"channel": "4H-SiC", "host": "Sr", "guest": "Mg", "share": 0.2, "nitrogen": 0}, "what": "one cell of amorphous Sr₀.₈Mg₀.₂O₁", "formula": "Mg11Sr44O55", "method": "Quenched from the melt with the learned potential PET-MAD, which also gave the vibrations, and relaxed with its cell in r²SCAN (our DFT code). The gap with vibrations is from one snapshot, so its difference from the gap at rest is noisy. A gap is at Γ. It passes over one filled level for every 20 anions, and up to as many empty ones that are spread over fewer than ten atoms. Our DFT code is version 0.2.0, and VASP is version 6.6.1, in our patched build r10. PET-MAD gives forces in two ways, as the gradient of its energy and by a quicker direct prediction, which needn't agree with it. This cell was quenched with the gradient, and the glasses in the method's own check against measurements with the direct forces. The optical permittivity is from r²SCAN in VASP.", "check_against_measurements": {"summary": "Barriers for holes were compared with 18 photoemission values from three groups, mostly of simple oxides on GaN. A change of insulator within one group's values was 0.63 eV off, against 1.03 eV for predicting no change, but among the metal oxides alone it was hardly better than predicting no change. Barriers for electrons failed the same check (1.6 eV off, no better than no change), and oxynitrides, the interface's own dipole and the other properties are unchecked.", "properties": {"barrier for holes": {"bar": "missed, with an error in a change of 0.63 eV, where 0.5 was allowed and predicting no change gives 1.03", "least_change_taken_as_resolved": "0.65 eV"}}, "failed": {"barrier for electrons": "an error in a change of 1.63 eV, against a bar of 0.50 and 1.60 for predicting no change"}}, "known_limit": "Against 12 measured cases on GaN and SiC, ten of this method's conduction edges were within about 0.8 eV, as often high as low. MgO's was about 3 eV too low, and that of an oxide of Al and Ti 1.5 eV too high. So a change in the barrier for electrons between insulators was no better than predicting none.", "caveats": ["By our own rule, a cell is partly crystallised if its cations' strongest Bragg peak is over half a perfect crystal's. Glassy ones have 0.15 to 0.4 of it, and some lie between.", "The hybrid's gaps of these glasses can miss those of real films by about 2 eV either way. Silica's is 9.9 eV against a measured 8.9 (Afanas'ev and Stesmans, 2000), and MgO's barriers on GaN are 2.3 eV for holes and 0.1 for electrons, against a measured 1.2 and 2.8 (Supardan and colleagues, 2019)."], "quench_ps": 13.8, "partly_crystallised": false, "density_g_cm3": 4.293, "optical_permittivity_zz": 3.321, "gap_ev": {"r2scan": 3.0, "hse06": 3.93, "dielectric_dependent_pbe0": 5.092, "dielectric_dependent_pbe0_with_vibrations": 4.783}, "cations": {"Mg": {"anions_around": 4.0, "median_bond_angstrom": 1.973}, "Sr": {"anions_around": 5.523, "median_bond_angstrom": 2.539}}, "largest_force_left_ev_angstrom": 0.027, "structure_from_learned_potential": {"lattice_angstrom": [[12.497, 0.0, 0.0], [0.0, 12.497, 0.0], [0.0, 0.0, 12.497]], "sites_fractional": [["Sr", 0.5436, 0.5543, 0.4257], ["O", 0.2683, 0.0309, 0.6207], ["Sr", 0.0808, 0.8973, 0.1935], ["Sr", 0.7319, 0.2187, 0.3828], ["Sr", 0.8779, 0.4712, 0.418], ["Sr", 0.7707, 0.7421, 0.4222], ["Sr", 0.718, 0.5647, 0.6416], ["Sr", 0.516, 0.1168, 0.0279], ["Sr", 0.2301, 0.8207, 0.6896], ["O", 0.1515, 0.9604, 0.8224], ["Mg", 0.5535, 0.4426, 0.7795], ["O", 0.2034, 0.2599, 0.375], ["Sr", 0.341, 0.3035, 0.8569], ["Mg", 0.438, 0.5606, 0.2096], ["Sr", 0.6966, 0.5352, 0.1746], ["Mg", 0.4926, 0.0781, 0.3636], ["O", 0.7865, 0.8804, 0.5618], ["Sr", 0.9043, 0.9708, 0.4336], ["Sr", 0.3263, 0.4731, 0.6346], ["O", 0.5261, 0.2854, 0.7472], ["O", 0.9195, 0.8054, 0.3044], ["O", 0.6027, 0.0618, 0.8496], ["O", 0.605, 0.7137, 0.5438], ["Sr", 0.0636, 0.5578, 0.637], ["O", 0.1599, 0.4589, 0.7667], ["O", 0.5199, 0.1376, 0.5069], ["Mg", 0.2273, 0.0933, 0.76], ["O", 0.734, 0.3769, 0.525], ["O", 0.419, 0.6787, 0.3109], ["O", 0.3481, 0.104, 0.863], ["O", 0.3671, 0.7638, 0.5503], ["O", 0.8616, 0.5037, 0.0462], ["O", 0.4023, 0.3967, 0.4662], ["Sr", 0.5035, 0.8796, 0.4914], ["Sr", 0.05, 0.7152, 0.4248], ["Sr", 0.552, 0.3218, 0.5646], ["O", 0.0422, 0.5429, 0.2815], ["Sr", 0.9848, 0.3824, 0.1527], ["O", 0.8978, 0.2985, 0.3109], ["O", 0.7476, 0.7222, 0.0994], ["Sr", 0.7962, 0.0714, 0.9451], ["O", 0.7374, 0.5777, 0.3458], ["Sr", 0.2045, 0.446, 0.3825], ["O", 0.7818, 0.2043, 0.7917], ["Sr", 0.8036, 0.3481, 0.934], ["Sr", 0.7431, 0.037, 0.6794], ["Sr", 0.015, 0.0363, 0.6879], ["Sr", 0.5719, 0.7875, 0.1486], ["Sr", 0.4654, 0.0825, 0.7035], ["O", 0.886, 0.1307, 0.553], ["Mg", 0.472, 0.6927, 0.6505], ["O", 0.0974, 0.1891, 0.7769], ["O", 0.0306, 0.3686, 0.5776], ["Mg", 0.3042, 0.7005, 0.4245], ["O", 0.7868, 0.0464, 0.2944], ["O", 0.5162, 0.5292, 0.647], ["Sr", 0.9247, 0.1336, 0.1973], ["O", 0.0596, 0.0533, 0.3257], ["Sr", 0.5239, 0.4001, 0.0415], ["O", 0.239, 0.5348, 0.0226], ["O", 0.5699, 0.1683, 0.2633], ["O", 0.9562, 0.9866, 0.0608], ["O", 0.7047, 0.4736, 0.8116], ["Sr", 0.1952, 0.962, 0.4498], ["O", 0.6648, 0.986, 0.085], ["O", 0.6372, 0.2615, 0.9818], ["O", 0.0538, 0.8742, 0.5565], ["Sr", 0.8182, 0.8919, 0.1539], ["O", 0.7219, 0.7314, 0.7675], ["Sr", 0.9224, 0.6533, 0.1672], ["Sr", 0.9135, 0.787, 0.6802], ["Sr", 0.8598, 0.2964, 0.6486], ["Sr", 0.3191, 0.1964, 0.5095], ["O", 0.2837, 0.2846, 0.6721], ["O", 0.2018, 0.6001, 0.5034], ["Mg", 0.6751, 0.8109, 0.6433], ["Sr", 0.5612, 0.868, 0.8588], ["O", 0.4095, 0.7504, 0.7855], ["Mg", 0.6323, 0.2157, 0.8335], ["O", 0.3424, 0.048, 0.3508], ["Mg", 0.6462, 0.0355, 0.2307], ["O", 0.5711, 0.9204, 0.6687], ["O", 0.0636, 0.707, 0.7802], ["O", 0.3084, 0.4723, 0.2253], ["Mg", 0.1322, 0.3203, 0.6985], ["Sr", 0.737, 0.6275, 0.9266], ["O", 0.0642, 0.7321, 0.0686], ["Sr", 0.3916, 0.6346, 0.9416], ["O", 0.9112, 0.2283, 0.0322], ["O", 0.444, 0.4641, 0.8811], ["Sr", 0.224, 0.1517, 0.2195], ["O", 0.8958, 0.6309, 0.5459], ["O", 0.2313, 0.9862, 0.1189], ["Sr", 0.4306, 0.315, 0.2833], ["O", 0.5454, 0.4539, 0.2517], ["Sr", 0.0281, 0.2246, 0.437], ["Sr", 0.1946, 0.6332, 0.1818], ["Sr", 0.0173, 0.8591, 0.9167], ["O", 0.5481, 0.9342, 0.3052], ["Sr", 0.2963, 0.9404, 0.9513], ["Sr", 0.3599, 0.8905, 0.2309], ["Mg", 0.2611, 0.3927, 0.0958], ["O", 0.2079, 0.7944, 0.3296], ["O", 0.141, 0.2889, 0.0954], ["O", 0.4418, 0.8474, 0.0305], ["Sr", 0.0936, 0.568, 0.912], ["O", 0.5274, 0.6035, 0.0824], ["O", 0.8829, 0.955, 0.7988], ["O", 0.3813, 0.2852, 0.0823], ["Sr", 0.0741, 0.1555, 0.9681]]}, "structure_after_r2scan": {"lattice_angstrom": [[12.387, 0.344, 0.426], [0.344, 12.435, -0.251], [0.426, -0.251, 12.591]], "sites_fractional": [["Sr", 0.5642, 0.5514, 0.4144], ["O", 0.2846, 0.0324, 0.6226], ["Sr", 0.1053, 0.8806, 0.1963], ["Sr", 0.7453, 0.2303, 0.3673], ["Sr", 0.8679, 0.4891, 0.3973], ["Sr", 0.7124, 0.7893, 0.3886], ["Sr", 0.71, 0.586, 0.6301], ["Sr", 0.5408, 0.1447, 0.054], ["Sr", 0.202, 0.7879, 0.6881], ["O", 0.1717, 0.9295, 0.8331], ["Mg", 0.571, 0.4359, 0.7684], ["O", 0.2199, 0.2559, 0.3812], ["Sr", 0.2816, 0.334, 0.8854], ["Mg", 0.4363, 0.5599, 0.2203], ["Sr", 0.6922, 0.5416, 0.1409], ["Mg", 0.5105, 0.0609, 0.3655], ["O", 0.761, 0.898, 0.549], ["Sr", 0.9027, 0.9751, 0.4259], ["Sr", 0.322, 0.4853, 0.672], ["O", 0.5943, 0.2818, 0.7172], ["O", 0.9098, 0.8118, 0.3007], ["O", 0.5889, 0.1011, 0.8722], ["O", 0.585, 0.7265, 0.5421], ["Sr", 0.0362, 0.5411, 0.651], ["O", 0.143, 0.4443, 0.7838], ["O", 0.5335, 0.1316, 0.5062], ["Mg", 0.2135, 0.0643, 0.762], ["O", 0.7156, 0.402, 0.4936], ["O", 0.416, 0.6611, 0.3379], ["O", 0.3007, 0.1202, 0.8801], ["O", 0.3413, 0.7811, 0.5469], ["O", 0.8907, 0.5094, 0.0272], ["O", 0.3948, 0.403, 0.4668], ["Sr", 0.4435, 0.9323, 0.5477], ["Sr", 0.0281, 0.7106, 0.4275], ["Sr", 0.5441, 0.3333, 0.5519], ["O", 0.0366, 0.5485, 0.2861], ["Sr", 0.0019, 0.3808, 0.1409], ["O", 0.9111, 0.3064, 0.3087], ["O", 0.7579, 0.7272, 0.0685], ["Sr", 0.8191, 0.0905, 0.9588], ["O", 0.7409, 0.6052, 0.3087], ["Sr", 0.2169, 0.4459, 0.4022], ["O", 0.811, 0.1989, 0.7895], ["Sr", 0.8353, 0.3555, 0.9226], ["Sr", 0.6852, 0.0783, 0.6183], ["Sr", 0.9518, 0.072, 0.7019], ["Sr", 0.5822, 0.8051, 0.1047], ["Sr", 0.4495, 0.1318, 0.7499], ["O", 0.8505, 0.153, 0.5267], ["Mg", 0.4497, 0.6848, 0.6243], ["O", 0.0896, 0.1713, 0.7752], ["O", 0.0222, 0.3474, 0.5978], ["Mg", 0.2875, 0.6908, 0.4383], ["O", 0.8066, 0.0524, 0.2731], ["O", 0.5203, 0.5264, 0.6444], ["Sr", 0.9638, 0.1388, 0.1959], ["O", 0.0766, 0.0445, 0.3353], ["Sr", 0.5002, 0.4113, 0.0349], ["O", 0.1754, 0.4501, 0.0445], ["O", 0.5703, 0.1563, 0.2603], ["O", 0.9901, 0.9887, 0.0613], ["O", 0.7252, 0.4787, 0.7913], ["Sr", 0.187, 0.9504, 0.4694], ["O", 0.6825, 0.9863, 0.0722], ["O", 0.6577, 0.2966, 0.9843], ["O", 0.0311, 0.8871, 0.5645], ["Sr", 0.845, 0.8919, 0.1381], ["O", 0.7101, 0.7471, 0.7507], ["Sr", 0.9114, 0.6523, 0.1756], ["Sr", 0.89, 0.8028, 0.6738], ["Sr", 0.8223, 0.3212, 0.6408], ["Sr", 0.3252, 0.1942, 0.5193], ["O", 0.2985, 0.2871, 0.6892], ["O", 0.1827, 0.6056, 0.5282], ["Mg", 0.6489, 0.8289, 0.6364], ["Sr", 0.6438, 0.9153, 0.8642], ["O", 0.3449, 0.6766, 0.749], ["Mg", 0.6589, 0.229, 0.8404], ["O", 0.3612, 0.0197, 0.3823], ["Mg", 0.6663, 0.0304, 0.2227], ["O", 0.5565, 0.9515, 0.6913], ["O", 0.985, 0.6819, 0.8015], ["O", 0.3113, 0.4653, 0.2266], ["Mg", 0.1288, 0.3044, 0.7058], ["Sr", 0.8013, 0.6432, 0.8884], ["O", 0.0651, 0.7238, 0.071], ["Sr", 0.4547, 0.6536, 0.8933], ["O", 0.9289, 0.2324, 0.0293], ["O", 0.4393, 0.4506, 0.865], ["Sr", 0.2492, 0.1151, 0.2416], ["O", 0.8939, 0.6203, 0.5484], ["O", 0.2832, 0.937, 0.1413], ["Sr", 0.4412, 0.3154, 0.2876], ["O", 0.5552, 0.4526, 0.2404], ["Sr", 0.0309, 0.2302, 0.4358], ["Sr", 0.1866, 0.6063, 0.1746], ["Sr", 0.0209, 0.8504, 0.9158], ["O", 0.5823, 0.9179, 0.2965], ["Sr", 0.3256, 0.9382, 0.9518], ["Sr", 0.3805, 0.8496, 0.2779], ["Mg", 0.2502, 0.3484, 0.1341], ["O", 0.1989, 0.7797, 0.3406], ["O", 0.1422, 0.2339, 0.1365], ["O", 0.493, 0.8339, 0.9507], ["Sr", 0.0721, 0.5616, 0.9313], ["O", 0.5044, 0.6137, 0.0859], ["O", 0.8726, 0.946, 0.8256], ["O", 0.3896, 0.271, 0.1006], ["Sr", 0.1009, 0.1354, 0.9697]]}, "run_times": ["r²SCAN and HSE06 on the channel's crystal in our DFT code (8 atoms): 8 s on 16 vCPUs (Intel Xeon).", "melt and quench of the insulator on the channel with PET-MAD, 10 runs (280 atoms): 1,104 to 1,965 s each on 16 vCPUs (AMD EPYC).", "r²SCAN relaxation of the stack in our DFT code, 10 runs (376 atoms): 377 to 716 s each on 16 vCPUs (Intel Xeon).", "melt, quench and vibrations of the glass with PET-MAD, on its energy's gradient, 6 runs (110 atoms): 3,801 to 3,908 s each on 4 vCPUs (AMD EPYC).", "r²SCAN relaxation of the glass in our DFT code, 6 runs (110 atoms): 100 to 618 s each on 16 vCPUs (AMD EPYC, Intel Xeon).", "levels of the glass in our DFT code, once with HSE06 and twice with dielectric-dependent PBE0, 6 runs (110 atoms): 324 to 875 s each on 16 vCPUs (AMD EPYC, Intel Xeon)."]}